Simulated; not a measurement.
{"formula": "InTa3O9", "space_group": "P2_1/m", "property": "surface energy and band edges", "of": {"face": "(1 0 -2)", "termination": "2 O, with 2 O at 0.36 Å and O at 0.59 Å beneath it as cut"}, "method": {"name": "r²SCAN on a slab, with HSE06 for the band edges that are marked so", "program": "dft", "known_error": "In our tests on ten faces, ionisation energies were on average 0.4 eV off in HSE06 and 0.8 in r²SCAN, and up to 1.1 and 1.7 too low (MgO), and seven faces' affinities 0.3 and 0.4 eV off on average, and up to 0.9 and 1.2; the surface energy is untested."}, "notes": ["The band edges are the crystal's own, and leave out the face's states in the gap.", "The cut breaks 8.4 Ta–O (2.03 Å) and 2.1 In–O (2.18 Å) bonds per nm², for the two new faces together.", "The slab is bare and stoichiometric. A learned potential (PET-OMat) chose its cut and starting positions, from which r²SCAN relaxed it, with its middle held. A reconstruction may have been missed.", "The values leave out spin–orbit coupling.", "The remaining notes are on the crystal's structure and ground state.", "In a wide-gap oxide of Ti, V, Nb, Ta, Mo or W, the gap in r²SCAN is typically 0 to 15% below the measured edge of absorption, by our tests."], "caution": "The crystal's structure or ground state is in some doubt; see the notes after the results.", "values": {"surface_energy_J_per_m2": 0.83, "ionisation_energy_eV": 7.87, "electron_affinity_eV": 4.37, "ionisation_energy_hse06_eV": 8.61, "electron_affinity_hse06_eV": 4.11, "gap_at_face_eV": 2.9, "filled_surface_states_above_valence_top_eV": 0.6, "tensile_surface_stress_averaged_over_directions_N_per_m": -0.1, "outer_atoms_move_out_from_slab_middle_A": {"O": -0.09}}, "structure": {"cell": {"a": 5.126, "b": 7.393, "c": 8.279, "beta": 91.99}, "sites": [["In", "2e", 0.0268, 0.25, 0.4411], ["Ta", "2a", 0, 0, 0], ["Ta", "4f", 0.474, 0.0078, 0.6964], ["O", "2e", 0.1083, 0.25, 0.9766], ["O", "2e", 0.3244, 0.25, 0.6502], ["O", "2e", 0.3955, 0.25, 0.3177], ["O", "4f", 0.15, 0.5691, 0.7854], ["O", "4f", 0.2552, 0.5527, 0.4718], ["O", "4f", 0.3287, 0.5601, 0.1204]], "relaxed_in": "r²SCAN", "starting_structure": "a calculated one from the Materials Project", "slab": {"atoms": 156, "thickness_A": 19.6, "surface_cell": {"a": 7.39, "b": 12.95, "gamma": 90.0}}}, "ground_state": {"method": "r²SCAN", "program": "dft", "energy_above_hull_meV_per_atom": 55, "magnetic_order": "none"}, "notes_on_the_results": {"notes": ["The remaining notes are on the crystal's structure and ground state.", "Learned potentials relaxed some other structures of this formula and put them higher, and DFT didn't calculate them, so one may still be lower."]}, "run_times": {"this_property": ["The learned potential PET-OMat, first guess at the structure, which DFT may not use (26 atoms): 11 s on 4 vCPUs (Intel Xeon).", "The learned potential PET-OMat, screening and relaxations of candidate slabs, 4 runs: from 4.7 min (at most 128 atoms, 1 face) to 16 min (at most 128 atoms, 13 faces) on 16 vCPUs, summing to 34 min.", "r²SCAN relaxation in a fixed cell, 5 runs (cell with vacuum): from 38 s (78 atoms, 12 k-points, 6 steps) to 3.8 min (156 atoms, 6 k-points, 8 steps) on 16 vCPUs, summing to 11 min.", "r²SCAN relaxation in a fixed cell (52 atoms, 12 k-points, cell with vacuum, 11 steps): 88 s on 4 vCPUs (Intel Xeon 6975P-C).", "r²SCAN single point, 7 runs: from 6 s (26 atoms, 36 k-points) to 1.9 min (104 atoms, 6 k-points, cell with vacuum) on 4 vCPUs, summing to 5.2 min.", "r²SCAN single point, 5 runs (cell with vacuum): from 30 s (78 atoms, 12 k-points) to 1.9 min (156 atoms, 6 k-points) on 16 vCPUs (Intel Xeon), summing to 5.0 min.", "r²SCAN single point with band energies, 3 runs (cell with vacuum): from 72 s (78 atoms, 12 k-points, bands at 22 k-points) to 3.5 min (156 atoms, 6 k-points, bands at 14 k-points) on 16 vCPUs (Intel Xeon), summing to 7.4 min.", "r²SCAN single point with band energies, 2 runs (26 atoms, bands at 1 k-point): 17 s (24 k-points) and 20 s (36 k-points) on 4 vCPUs (Intel Xeon).", "HSE06 single point with band energies (26 atoms, 24 k-points, bands at 5 k-points): 44 s on 16 vCPUs (AMD EPYC).", "HSE06 single point, 3 runs (cell with vacuum): from 94 s to 2.0 min (both of those: 104 atoms, 2 k-points) on 16 vCPUs, summing to 5.2 min.", "Together these used 17 vCPU-hours.", "These runs were for 3 cuts of its faces together."]}}